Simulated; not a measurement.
{"material": "amorphous SiO₂/largely crystalline HfO₂ with an oxide layer of 75% Na and 25% Sn", "family": "dipole layers between amorphous silica and largely crystalline hafnia", "design": {"dopant": "Sn", "codopant": "Na", "share": 75}, "added_cations_1e14_per_cm2": {"Na": 5.44, "Sn": 1.81}, "method": "Learned potentials made this structure. NEP89 quenched the two films, and PET-MAD relaxed them, and then, with every mass set to 25 u, melted the middle of the stack at 5000 K, held it at 3200 K for 4.5 ps, cooled it to 1400 K in 9 ps and then to 100 K, and relaxed it. r²SCAN at 500 eV (PAW, Γ point, dipole correction) then relaxed it for up to 12 steps, towards 0.12 eV/Å. Atoms tagged 0 stayed where the potentials put them, and those tagged 2 moved as one body. The undoped stacks' and crystalline oxides' values were calculated beforehand in the DFT code, with the same PAW files. A threshold shift is the vacuum step of a blank, which is the same stack with a layer of HfO₂, less this stack's.", "check_against_measurements": "This method missed its check: for six elements, differences between mean shifts were 0.32 V off, where 0.25 was allowed and predicting no change gives 0.44. That supports a large change's direction, and not its size. The other quantities are unchecked. No measured shift was compared for Na. No measured shift was compared for Sn.", "limits": "There is no silicon channel, gate metal or fixed charge, and the layer was put at the interface by hand. The potentials have no explicit long-range electrostatics. PET-MAD's energies favour large dipoles more than r²SCAN's do, so it probably exaggerates differences between layers. The slab's free faces can set its gap. The melt's height is fixed by an assumed volume for each oxide, which the added thickness mostly repeats.", "note": "This is one small glass. Its step scatters from glass to glass by 0.6 to 1.2 V, depending on the layer, so only the mean of many is a prediction. A state's shares are as the DFT code divides it among the atoms, and another division would give other shares.", "zero_of_the_shifts": "The blank only adds HfO₂ to HfO₂, which should shift nothing, yet its vacuum step lies 0.26 ± 0.05 V from that of the stack with no layer, for an unknown cause. So the zero of these shifts is unsure by about that much, and those from the blank were mostly more negative than the measured ones.", "threshold_shift_of_all_cells_V": {"mean": -1.238, "standard_error": 0.077, "cells": 121, "mean_from_the_stack_with_no_layer": -0.966}, "r2SCAN": {"vacuum_step_hafnia_less_silica_eV": 0.89, "slab_gap_eV": 1.135, "highest_filled_state_shares": {"O": 0.95, "Si": 0.0, "Hf": 0.04, "Na": 0.0, "Sn": 0.0}, "lowest_empty_state_shares": {"O": 0.55, "Si": 0.03, "Hf": 0.01, "Na": 0.01, "Sn": 0.4}, "threshold_shift_V": -2.55, "largest_force_left_eV_per_angstrom": 0.119, "dopants": {"Na": {"effective_coordination_number": 3.99, "oxygen_bond_angstrom": 2.366, "share_of_its_oxygens_on_Si": 0.52, "share_of_its_oxygens_on_Hf": 0.64}, "Sn": {"effective_coordination_number": 4.37, "oxygen_bond_angstrom": 2.007, "share_of_its_oxygens_on_Si": 0.5, "share_of_its_oxygens_on_Hf": 0.62}}, "Si_O_Si_bridges": 43, "oxygens_on_one_Si": 11, "O_O_bonds": 0}, "structure_from_the_learned_potentials": {"cell_angstrom": [10.5, 10.5, 28.0], "elements": "O O O O O O Si O O O O Si O Si O O O O O O Si Si O O O Si O O Si Si O O Si O O O Si Si O O O Si O Si O Si O O O O O Si Si Si O O Si Si O Si O Si O Si O O O Si O O O Si O Hf Hf O O Hf O Hf Hf O O Hf O O Hf O O O O O Hf Hf Hf O O O O O O Hf O Hf O O O Hf O Hf O Hf Hf Hf O O Hf O O O O O O Hf O O O O O O O O Hf O O O Hf Hf O O Hf Hf O O O Na Na Sn O Na Na O O Na O Sn O O Na", "tags": "011100101001001010101011100101000010110010110100011001110010010011011101122211221122222221111111222122221222111221111121211112221121122121222111111111111111111", "positions_angstrom": [[5.513, 0.102, 5.346], [9.772, 0.575, 9.589], [10.285, 7.614, 13.822], [6.428, 7.322, 10.2], [1.048, 9.253, 6.109], [4.401, 6.578, 8.234], [4.33, 3.575, 9.491], [0.268, 1.223, 5.304], [5.713, 1.276, 12.437], [9.171, 1.807, 7.29], [7.974, 6.078, 5.176], [3.103, 2.068, 11.674], [6.774, 4.021, 6.155], [9.333, 6.546, 7.918], [8.926, 2.573, 15.747], [2.059, 8.61, 8.423], [8.177, 0.759, 11.633], [5.366, 3.629, 8.236], [9.495, 6.402, 9.51], [2.837, 3.448, 8.796], [5.151, 7.652, 9.214], [8.251, 4.642, 5.955], [7.945, 7.118, 12.438], [8.691, 8.904, 10.618], [1.703, 2.392, 10.879], [6.03, 10.327, 8.36], [4.247, 4.987, 6.192], [6.262, 0.307, 9.874], [10.263, 1.562, 8.443], [2.306, 8.444, 10.028], [8.074, 7.434, 7.363], [4.642, 2.486, 5.937], [9.298, 1.867, 5.67], [9.106, 3.44, 5.233], [0.045, 10.307, 12.062], [2.879, 0.58, 5.844], [6.609, 0.364, 11.501], [0.226, 6.15, 10.549], [4.71, 0.629, 7.819], [7.489, 8.835, 5.249], [2.302, 8.45, 12.651], [4.408, 0.924, 6.229], [5.09, 2.168, 18.677], [1.688, 9.994, 12.427], [7.22, 0.104, 7.306], [9.288, 6.504, 13.195], [5.75, 8.758, 8.122], [9.016, 5.047, 7.344], [2.831, 7.26, 6.288], [1.399, 10.314, 14.052], [1.979, 9.868, 10.647], [1.318, 0.357, 6.225], [1.547, 7.996, 7.015], [1.479, 3.484, 9.703], [10.122, 5.787, 11.973], [0.174, 3.028, 8.914], [7.268, 7.373, 5.93], [4.265, 6.544, 6.612], [6.471, 9.268, 11.927], [5.257, 3.793, 6.624], [1.049, 0.831, 7.762], [7.426, 8.098, 11.275], [5.643, 7.14, 5.97], [7.098, 10.354, 5.694], [4.238, 2.238, 10.461], [3.933, 8.136, 10.202], [0.276, 7.023, 7.298], [9.375, 10.363, 10.98], [4.61, 4.824, 10.509], [2.97, 0.654, 12.368], [8.124, 0.929, 5.032], [7.551, 1.786, 16.097], [2.611, 2.109, 18.306], [0.371, 2.06, 22.537], [0.372, 7.315, 22.535], [5.624, 3.213, 22.959], [7.767, 1.03, 17.513], [5.353, 1.429, 14.446], [9.126, 8.464, 22.96], [9.123, 9.9, 21.431], [5.707, 5.223, 15.858], [9.271, 9.874, 19.184], [2.117, 8.462, 22.961], [7.371, 7.316, 22.54], [7.371, 0.81, 20.951], [3.871, 0.81, 20.948], [2.122, 4.649, 21.438], [5.622, 8.464, 22.968], [9.122, 6.022, 22.909], [6.173, 2.69, 15.984], [7.24, 0.8, 14.827], [2.218, 9.83, 19.365], [3.884, 0.595, 18.79], [0.54, 9.305, 18.465], [4.97, 8.342, 16.038], [9.006, 4.971, 19.312], [7.375, 3.537, 21.144], [3.872, 6.062, 20.953], [0.375, 6.053, 20.956], [3.402, 1.883, 15.199], [0.373, 3.527, 21.146], [3.871, 7.312, 22.54], [5.619, 0.772, 22.905], [2.121, 9.897, 21.43], [5.228, 6.709, 17.285], [0.372, 8.777, 21.137], [2.125, 6.02, 22.91], [5.623, 4.653, 21.434], [4.597, 10.083, 14.688], [2.586, 10.459, 15.614], [3.876, 9.876, 17.193], [5.621, 9.901, 21.436], [9.126, 4.651, 21.437], [7.226, 5.877, 18.674], [1.293, 5.471, 15.153], [0.658, 7.376, 18.112], [2.654, 3.837, 14.778], [5.604, 9.9, 19.319], [2.12, 3.209, 22.966], [2.21, 4.784, 19.276], [3.872, 3.535, 21.149], [7.413, 5.11, 16.839], [6.639, 9.14, 16.583], [3.846, 3.689, 18.442], [0.904, 2.996, 14.681], [9.121, 0.77, 22.904], [3.873, 8.784, 21.151], [0.371, 0.803, 20.952], [5.574, 4.752, 19.279], [8.897, 5.378, 14.256], [7.371, 6.063, 20.956], [5.426, 4.074, 14.033], [7.335, 9.632, 18.329], [9.122, 3.212, 22.964], [5.62, 6.022, 22.908], [0.955, 10.395, 16.888], [7.372, 2.066, 22.533], [0.406, 5.561, 18.782], [7.371, 8.784, 21.149], [2.12, 0.768, 22.902], [3.871, 2.062, 22.534], [10.022, 4.216, 15.461], [5.417, 6.857, 14.677], [7.771, 7.696, 18.558], [1.242, 4.964, 10.176], [2.859, 0.698, 9.111], [7.196, 2.409, 19.184], [1.737, 7.221, 14.196], [3.844, 4.352, 16.48], [0.359, 2.052, 17.991], [9.82, 0.812, 14.268], [0.153, 4.293, 17.317], [3.319, 3.249, 12.756], [4.528, 8.693, 12.878], [1.218, 7.391, 10.516], [4.553, 4.911, 12.507], [2.786, 8.272, 15.502], [3.023, 5.7, 13.45], [3.906, 7.436, 19.127]]}, "structure_after_r2SCAN": {"cell_angstrom": [10.5, 10.5, 28.0], "elements": "O O O O O O Si O O O O Si O Si O O O O O O Si Si O O O Si O O Si Si O O Si O O O Si Si O O O Si O Si O Si O O O O O Si Si Si O O Si Si O Si O Si O Si O O O Si O O O Si O Hf Hf O O Hf O Hf Hf O O Hf O O Hf O O O O O Hf Hf Hf O O O O O O Hf O Hf O O O Hf O Hf O Hf Hf Hf O O Hf O O O O O O Hf O O O O O O O O Hf O O O Hf Hf O O Hf Hf O O O Na Na Sn O Na Na O O Na O Sn O O Na", "tags": "011100101001001010101011100101000010110010110100011001110010010011011101122211221122222221111111222122221222111221111121211112221121122121222111111111111111111", "positions_angstrom": [[5.513, 0.102, 5.346], [9.734, 0.574, 9.559], [10.279, 7.708, 13.738], [6.394, 7.339, 10.211], [1.048, 9.253, 6.109], [4.401, 6.578, 8.234], [4.33, 3.619, 9.495], [0.268, 1.223, 5.304], [5.693, 1.338, 12.404], [9.171, 1.807, 7.29], [7.974, 6.078, 5.176], [3.144, 2.151, 11.701], [6.774, 4.021, 6.155], [9.333, 6.546, 7.918], [8.862, 2.737, 15.756], [2.059, 8.61, 8.423], [8.156, 0.796, 11.609], [5.366, 3.629, 8.236], [9.466, 6.432, 9.507], [2.837, 3.448, 8.796], [5.126, 7.668, 9.221], [8.251, 4.642, 5.955], [7.93, 7.152, 12.411], [8.646, 8.938, 10.592], [1.73, 2.538, 10.95], [6.03, 10.327, 8.36], [4.247, 4.987, 6.192], [6.248, 0.327, 9.863], [10.263, 1.562, 8.443], [2.284, 8.493, 10.042], [8.074, 7.434, 7.363], [4.642, 2.486, 5.937], [9.298, 1.867, 5.67], [9.106, 3.44, 5.233], [0.035, 10.331, 12.012], [2.879, 0.58, 5.844], [6.587, 0.401, 11.496], [0.208, 6.2, 10.542], [4.71, 0.629, 7.819], [7.489, 8.835, 5.249], [2.296, 8.536, 12.618], [4.408, 0.924, 6.229], [5.016, 2.39, 18.69], [1.676, 10.074, 12.404], [7.22, 0.104, 7.306], [9.283, 6.571, 13.17], [5.75, 8.758, 8.122], [9.016, 5.047, 7.344], [2.831, 7.26, 6.288], [1.37, 10.437, 14.005], [1.979, 9.94, 10.608], [1.318, 0.357, 6.225], [1.547, 7.996, 7.015], [1.482, 3.539, 9.708], [10.111, 5.809, 11.958], [0.191, 3.015, 8.932], [7.268, 7.373, 5.93], [4.265, 6.544, 6.612], [6.443, 9.309, 11.923], [5.257, 3.793, 6.624], [1.049, 0.831, 7.762], [7.393, 8.136, 11.273], [5.643, 7.14, 5.97], [7.098, 10.354, 5.694], [4.253, 2.292, 10.463], [3.906, 8.153, 10.196], [0.276, 7.023, 7.298], [9.344, 10.386, 10.967], [4.583, 4.881, 10.497], [2.965, 0.72, 12.329], [8.124, 0.929, 5.032], [7.486, 1.945, 16.086], [2.548, 2.326, 18.246], [0.297, 2.293, 22.519], [0.297, 7.548, 22.517], [5.55, 3.446, 22.941], [7.677, 1.217, 17.515], [5.325, 1.519, 14.426], [9.051, 8.697, 22.942], [9.048, 10.132, 21.413], [5.643, 5.46, 15.838], [9.2, 10.081, 19.167], [2.042, 8.695, 22.943], [7.297, 7.549, 22.522], [7.296, 1.043, 20.933], [3.796, 1.043, 20.931], [2.047, 4.882, 21.42], [5.548, 8.697, 22.95], [9.048, 6.255, 22.891], [6.092, 2.812, 15.943], [7.226, 0.944, 14.807], [2.137, 10.054, 19.332], [3.815, 0.817, 18.783], [0.463, 9.51, 18.459], [4.916, 8.552, 16.042], [8.951, 5.176, 19.293], [7.3, 3.77, 21.126], [3.797, 6.294, 20.935], [0.3, 6.286, 20.938], [3.375, 2.009, 15.168], [0.299, 3.76, 21.128], [3.796, 7.545, 22.522], [5.544, 1.005, 22.887], [2.046, 10.13, 21.412], [5.096, 6.906, 17.24], [0.297, 9.01, 21.119], [2.05, 6.253, 22.892], [5.549, 4.886, 21.416], [4.56, 10.212, 14.648], [2.498, 10.624, 15.621], [3.798, 10.086, 17.158], [5.547, 10.134, 21.418], [9.051, 4.884, 21.42], [7.182, 6.059, 18.684], [1.262, 5.604, 15.116], [0.585, 7.59, 18.097], [2.618, 3.943, 14.788], [5.513, 10.106, 19.291], [2.045, 3.442, 22.949], [2.142, 5.004, 19.25], [3.798, 3.768, 21.131], [7.329, 5.316, 16.823], [6.574, 9.35, 16.593], [3.78, 3.906, 18.435], [0.877, 3.096, 14.747], [9.046, 1.003, 22.886], [3.798, 9.017, 21.133], [0.296, 1.036, 20.934], [5.499, 4.981, 19.244], [8.886, 5.475, 14.247], [7.296, 6.296, 20.938], [5.571, 4.338, 13.963], [7.258, 9.825, 18.353], [9.048, 3.445, 22.946], [5.545, 6.255, 22.89], [0.85, 10.58, 16.845], [7.298, 2.299, 22.515], [0.347, 5.788, 18.791], [7.296, 9.017, 21.131], [2.046, 1.0, 22.884], [3.796, 2.295, 22.516], [9.995, 4.343, 15.484], [5.354, 7.093, 14.643], [7.676, 7.884, 18.535], [1.228, 5.05, 10.074], [2.888, 0.793, 9.145], [7.125, 2.625, 19.173], [1.719, 7.337, 14.181], [3.802, 4.512, 16.429], [0.291, 2.266, 18.117], [9.785, 0.861, 14.412], [0.097, 4.506, 17.324], [3.424, 3.308, 12.794], [4.52, 8.723, 12.945], [1.166, 7.466, 10.528], [4.548, 5.034, 12.491], [2.713, 8.44, 15.479], [2.973, 5.782, 13.379], [3.825, 7.67, 19.117]]}, "run_times": ["melt and quench of 2 cells with the learned potential PET-MAD, 64 runs (159 atoms): 3,221 to 5,228 s each on 4 vCPUs (AMD EPYC, Intel Xeon).", "r²SCAN relaxation, 124 runs (159 atoms): 97 to 925 s each on 16 vCPUs (AMD EPYC, Intel Xeon).", "HSE06 single point, 4 runs (159 atoms): 355 to 766 s each on 16 vCPUs (AMD EPYC, Intel Xeon)."]}